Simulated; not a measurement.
{"formula": "Hg2WBr8", "space_group": "P-1", "property": "electric field gradients and quadrupole couplings", "method": {"name": "r²SCAN+rVV10", "program": "dft", "known_error": "These runs use's own PAW data, which differ from the ground state's."}, "notes": ["The gradients are for atoms at rest. Vzz is the tensor's principal value of largest size. A coupling is the size of eQVzz/h, for the isotope's tabulated quadrupole moment Q (Stone, IAEA, INDC(NDS)-0833, 2021). A site's number counts its element's sites in the structure's order.", "Spin–orbit coupling is left out, which can move the gradients at and beside Hg and W. In our tests it moved some heavy elements' by next to nothing, and Bi's in Bi₂Se₃ by over half.", "We haven't compared a gradient at Hg and W with measurement, so the known error doesn't cover it."], "caution": "Some of these results are doubtful; see the notes after them.", "values": {"sites": {"Hg": {"Vzz_1e21_V_per_m2": -28.6, "asymmetry": 0.88, "Vzz_axis": "towards a neighbouring Br", "isotope": "201Hg", "quadrupole_coupling_size_MHz": 268, "highest_NQR_line_MHz": 150}, "W": {"Vzz_1e21_V_per_m2": 23.7, "asymmetry": 0.19}, "Br1": {"Vzz_1e21_V_per_m2": -23.2, "asymmetry": 0.86, "isotope": "79Br", "quadrupole_coupling_size_MHz": 173, "highest_NQR_line_MHz": 96.6}, "Br2": {"Vzz_1e21_V_per_m2": -22.5, "asymmetry": 0.91, "isotope": "79Br", "quadrupole_coupling_size_MHz": 168, "highest_NQR_line_MHz": 94.6}, "Br3": {"Vzz_1e21_V_per_m2": 31.1, "asymmetry": 0.9, "isotope": "79Br", "quadrupole_coupling_size_MHz": 232, "highest_NQR_line_MHz": 131}, "Br4": {"Vzz_1e21_V_per_m2": 15.2, "asymmetry": 0.14, "isotope": "79Br", "quadrupole_coupling_size_MHz": 114, "highest_NQR_line_MHz": 57.0}}}, "structure": {"cell": {"a": 6.88, "b": 6.765, "c": 8.152, "alpha": 91.11, "beta": 80.93, "gamma": 62.26}, "sites": [["Hg", "2i", 0.2982, 0.6285, 0.3505], ["W", "1a", 0, 0, 0], ["Br", "2i", 0.0988, 0.0645, 0.275], ["Br", "2i", 0.1933, 0.5885, 0.0415], ["Br", "2i", 0.3184, 0.3499, 0.5689], ["Br", "2i", 0.3528, 0.9616, 0.8522]], "relaxed_in": "r²SCAN+rVV10", "starting_structure": "a calculated one from the Alexandria database"}, "ground_state": {"method": "r²SCAN+rVV10", "program": "dft", "energy_above_hull_meV_per_atom": 65, "magnetic_order": "none"}, "notes_on_the_results": {"notes": ["Where the asymmetry is near 1, Vzz's sign and axis say little.", "The remaining notes are on the crystal's structure and ground state.", "Started from a learned potential's guess instead, DFT relaxes the crystal into another form, with space group C2/m and 30.43 Å³ per atom, which is 36 meV per atom lower, and which the energy above the hull doesn't count.", "At its size, the gap in r²SCAN+rVV10 is typically 20 to 40% too narrow, by our tests, and can be under half the real one."]}, "run_times": {"this_property": ["r²SCAN+rVV10 single point with electric field gradients (11 atoms, 120 k-points): 28 s on 4 vCPUs (Intel Xeon)."]}}